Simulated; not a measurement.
{"formula": "Ba2MgAs2", "space_group": "Cmc2_1", "property": "point defect", "of": {"defect": "K on Ba's site", "site": ["Ba", "4a", 0, 0.2037, 0.3275]}, "method": {"name": "r²SCAN+rVV10 supercell at one k-point, searched from several starting structures in PBEsol, corrected for its size, and set against HSE06's band edges", "program": "VASP 6.6.1, with our DFT code for the band edges and the permittivity, and pydefect 0.10.1 for the correction", "known_error": "Twenty-four acceptors' levels were 0.26 eV from measured ones on average, and mostly too deep; formation energies were 0.5 eV off for Schottky and Frenkel pairs, nearly all in halides, and a like calculation of neutral oxygen vacancies was 0.8 eV off."}, "notes": ["Charges from +1 to −1 were calculated, in a supercell of 50 atoms whose images lie 12.1 Å apart. There, at one mean-value k-point, away from Γ, VASP relaxed eleven defect structures with PBEsol, and then, with r²SCAN+rVV10, the best at each charge that the defect held. A relaxation stops, often at its first step in the second functional, once it is predicted to gain under 4 meV more in the first or 8 meV in the second, and that gain is counted. One that runs out of steps may have up to 50 meV left. The size correction (after Kumagai and Oba) uses a static permittivity of 15.2 to 15.7 by axis. Of two sites it is on the one that is lowest at a charge of −1, by 0.03 eV in PBEsol. Its other charges were started only there, and on another site its levels may differ.", "Only the nearest neighbours are listed, so longer bonds may be left out.", "The remaining notes are on the crystal's structure and ground state.", "The gap in r²SCAN+rVV10 is typically 20 to 30% too narrow, by our tests."], "caution": "Some of these results are doubtful; see the notes after them.", "structure": {"cell": {"a": 4.58, "b": 17.3, "c": 8.138}, "sites": [["Ba", "4a", 0, 0.0422, 0], ["Ba", "4a", 0, 0.2037, 0.3275], ["Mg", "4a", 0, 0.4072, 0.1411], ["As", "4a", 0, 0.168, 0.7135], ["As", "4a", 0, 0.4437, 0.8031]], "relaxed_in": "r²SCAN+rVV10", "starting_structure": "a calculated one from the Open Quantum Materials Database"}, "values": {"host_band_gap_eV": 1.46, "stable_charges": [0, -1], "transition_levels": [{"charges": "0/-1", "above_valence_band_eV": 0.03, "below_conduction_band_eV": 1.43, "kind": "shallow acceptor"}], "formation_energy_with_fermi_level_at_valence_band_top_eV": {"+1": 1.93, "0": 1.28, "-1": 1.31}, "formation_energy_with_fermi_level_in_mid_gap_eV": 0.58, "growth_for_these_energies": {"favours_the_defect": "most", "chemical_potentials_from_elements_at_0_K_eV": {"K": -0.44, "Ba": -1.54}, "in_equilibrium_with": ["solid BaMg₂As₂ from the Materials Project", "solid Ba₅As₄ (structure by analogy)", "solid KMgAs from the Materials Project"]}}, "ground_state": {"method": "r²SCAN+rVV10", "program": "our DFT code", "energy_above_hull_meV_per_atom": 0, "magnetic_order": "none"}, "notes_on_the_results": {"notes": ["Aligned by the mean electrostatic potential, HSE06's valence-band top lies 0.23 eV below r²SCAN+rVV10's, and its conduction-band bottom 0.12 eV above r²SCAN+rVV10's, whose gap is 1.11 eV with the supercell's settings. Unless it is said below, a deep level stays put while those edges move, so its depth changes by that edge's shift.", "The level (0/−1) is shallow: no deeper state of its hole was found by a search that began in PBEsol, and a hydrogen-like model with a calculated band mass of 0.52 free-electron masses binds it by roughly 0.03 eV. No positive state was found to be stable in the gap (though the crossing (+1/−1) lies only 0.31 eV inside the valence band).", "At a charge of −1, it has 5 As at 3.26 to 3.56 Å, 3 Mg at 3.75 to 3.93 Å and 1 Ba at 3.82 Å, where Ba had 5 As at 3.20 to 3.43 Å, 3 Mg at 3.83 to 3.93 Å and 1 Ba at 3.86 Å.", "At a charge of +1 it or the atoms near it can rearrange, but the best such structure that was found misses being stable by 0.66 eV where it comes nearest: it has 5 As at 3.13 to 3.61 Å, 1 Mg at 3.51 Å and 1 Ba at 3.69 Å, where Ba had 5 As at 3.20 to 3.43 Å, 1 Mg at 3.83 Å and 1 Ba at 3.86 Å, and lies 0.5 Å off the site, and 2 As atoms have moved 0.8 to 0.9 Å towards the defect's site, and two As have formed a bond of 2.75 Å.", "With the Fermi level less than 0.15 eV below the conduction-band bottom its energy is below zero, so it would form until it had pushed the Fermi level back.", "Another form of this crystal is 2 meV per atom lower, so this one may be unstable to a distortion that this supercell can't hold."]}, "run_times": {"this_property": ["Our DFT code, r²SCAN single point, 2 runs (10 atoms): 12 s (36 k-points) and 25 s (144 k-points) on 4 vCPUs (AMD EPYC).", "Our DFT code, r²SCAN single point with band energies, 2 runs (10 atoms, 36 k-points): 18 s (bands at 17 k-points) and 36 s (bands at 62 k-points) on 4 vCPUs (AMD EPYC).", "Our DFT code, HSE06 single point with band energies (10 atoms, 48 k-points, bands at 2 k-points): 2.8 min on 16 vCPUs (AMD EPYC).", "Our DFT code, r²SCAN single point with band energies (10 atoms, 80 k-points, bands at 4 k-points): 18 s on 4 vCPUs (AMD EPYC).", "Our DFT code, r²SCAN DFPT Γ-point phonons, permittivity and Born charges with their ground state (10 atoms, 80 k-points, further k-points of its own for the field's response): 79 s on 16 vCPUs (AMD EPYC).", "pydefect, finite-size charge corrections, 12 runs: 2 to 3 s each on 4 vCPUs, summing to 26 s.", "Its runs, timed or not, include those on the perfect crystal, and any on an element, but not those behind its hull of competing phases."]}}